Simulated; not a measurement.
{"material": "amorphous BeHfO₃ on InGaAs₂", "family": "amorphous insulators on silicon, germanium and other cubic channels", "design": {"channel": "InGaAs2", "host": "Hf", "guest": "Be", "share": 0.5, "nitrogen": 0}, "what": "one periodic stack of amorphous BeHfO₃ and InGaAs₂(001), with two interfaces", "formula": "Be32Ga24Hf32In24As40O108", "method": "A stack is periodic, with two abrupt interfaces on InGaAs₂(001), and has no native oxide, interlayer, hydrogen or fixed charge. Both of the channel's faces end in Ga and In. The insulator has just enough extra anions to take the electrons of the faces' cut bonds. The channel is an unstrained, ordered cell of eight atoms, and not a random alloy. The insulator was melted and quenched between the faces by the learned potential PET-MAD, with every mass set to 25 u, under restraints that keep the channel whole, its back bonds free of anions, the anions apart and the film unpolarised. Then r²SCAN relaxed it for up to about eight steps at one k-point, with the channel's inner planes held, and lined up the two sides by the potentials at their atoms. The insulator's edges are medians over 6 cells of the glass alone, which PET-MAD quenched and r²SCAN relaxed. They are from PBE0 with 1/ε∞ of exact exchange, in one snapshot of PET-MAD's zero-point and 300 K vibrations. The channel's edges are HSE06's at r²SCAN's lattice, with the valence edge raised as spin–orbit coupling raises r²SCAN's. The code is our DFT code, but for the channel's lattice and spin–orbit shift and the glass's ε∞, which are VASP's.", "check_against_measurements": {"summary": "This method failed its check, against internal photoemission from one group on 12 channels and photoemission from seven groups on silicon. Between channels, a change in the insulator's conduction edge over the channel's valence edge was 0.68 eV off (root mean square), where 0.5 was allowed and predicting no change gives 0.70. A change of insulator was 0.69 eV off for electrons, against 0.64, and 0.87 for holes, against 0.92. Without silica, both were about twice as far off as predicting no change. Against internal photoemission, the conduction edges of insulators other than silica lay 0.5 eV too low on silicon, on average, and 0.5 eV too high on germanium. Barriers for holes were 0.7 eV too high on average, and Al₂O₃'s and HfO₂'s on silicon 0.9 to 2.3 eV too high. Nine of the alloy channels weren't compared, SiGe among them. The channel's gap, which the barrier for electrons subtracts, is unchecked, as are the density, the permittivity and the bonds.", "properties": {}}, "caveats": ["The potential feels no long-range field, and it sets where the ions near the interface end up, and so the interface's dipole. Melting eight pairs again in r²SCAN moved their mean barriers by up to 0.7 eV, and the standard errors leave that out.", "A stack has a gap if r²SCAN gives it over 0.3 eV at its one k-point. The others are averaged in, and the mean is unsound if they are the majority.", "By our own rule, a cell is partly crystallised if its cations' strongest Bragg peak is over half a perfect crystal's. Glassy ones have 0.15 to 0.4 of it, and some lie between.", "The hybrid's gaps of these glasses can miss those of real films by about 2 eV either way. Silica's is 9.9 eV against a measured 8.9 (Afanas'ev and Stesmans, 2000)."], "against_photoemission": "This very pair wasn't compared. In the check's HfO₂ on InGaAs₂, the insulator's conduction edge over the channel's valence edge is within 0.1 eV of one group's measured value, and the barrier for holes is 0.55 eV above what follows from that group's gap of the insulator. This design may miss by another amount.", "this_stack": {"electron_barrier_ev": 3.171, "hole_barrier_ev": 2.853, "r2scan_gap_at_one_k_point_ev": 1.483}, "mean_of_all_stacks": {"electron_barrier_ev": 3.281, "hole_barrier_ev": 2.743, "percent_with_a_gap": 100.0}, "partly_crystallised": false, "strongest_bragg_peak_of_the_cations": 0.127, "mean_atom_of_the_channel_faces": {"bonds_to_insulator_anions": 2.25, "bonds_to_insulator_cations": 0.125, "bonds_along_the_face": 0.0, "share_with_under_four_bonds": 0.0}, "largest_force_left_ev_angstrom": 0.108, "quench_ps": 13.8, "structure_from_learned_potential": {"lattice_angstrom": [[11.782, 0.0, 0.0], [0.0, 11.782, 0.0], [0.0, 0.0, 31.228]], "sites_fractional": [["Ga", 0.0046, 0.9849, 0.4785], ["In", 0.3022, 0.265, 0.4761], ["Ga", 0.0688, 0.5265, 0.4765], ["In", 0.2829, 0.7616, 0.4731], ["Ga", 0.4995, 0.0067, 0.4647], ["In", 0.7221, 0.2211, 0.4679], ["Ga", 0.5247, 0.4864, 0.47], ["In", 0.7885, 0.7736, 0.4647], ["As", 0.1397, 0.374, 0.4287], ["As", 0.393, 0.1341, 0.4179], ["As", 0.1257, 0.8731, 0.427], ["As", 0.4052, 0.6243, 0.4275], ["As", 0.6261, 0.3696, 0.4191], ["As", 0.8953, 0.1237, 0.4303], ["As", 0.6228, 0.8732, 0.4239], ["As", 0.9098, 0.6198, 0.4271], ["Ga", 0.0055, 0.2536, 0.3804], ["In", 0.2492, 0.002, 0.3776], ["Ga", 0.0082, 0.7533, 0.3781], ["In", 0.2588, 0.5067, 0.3789], ["Ga", 0.5043, 0.2544, 0.3728], ["In", 0.7578, 0.0059, 0.3784], ["Ga", 0.5064, 0.7501, 0.3771], ["In", 0.7626, 0.5089, 0.3776], ["As", 0.1151, 0.125, 0.3301], ["As", 0.385, 0.375, 0.3301], ["As", 0.1151, 0.625, 0.3301], ["As", 0.385, 0.875, 0.3301], ["As", 0.6151, 0.125, 0.3301], ["As", 0.885, 0.375, 0.3301], ["As", 0.6151, 0.625, 0.3301], ["As", 0.885, 0.875, 0.3301], ["Ga", 0.0, 0.0, 0.283], ["In", 0.25, 0.25, 0.283], ["Ga", 0.0, 0.5, 0.283], ["In", 0.25, 0.75, 0.283], ["Ga", 0.5, 0.0, 0.283], ["In", 0.75, 0.25, 0.283], ["Ga", 0.5, 0.5, 0.283], ["In", 0.75, 0.75, 0.283], ["As", 0.1151, 0.375, 0.2358], ["As", 0.385, 0.125, 0.2358], ["As", 0.1151, 0.875, 0.2358], ["As", 0.385, 0.625, 0.2358], ["As", 0.6151, 0.375, 0.2358], ["As", 0.885, 0.125, 0.2358], ["As", 0.6151, 0.875, 0.2358], ["As", 0.885, 0.625, 0.2358], ["Ga", 0.0, 0.25, 0.1886], ["In", 0.25, 0.0, 0.1886], ["Ga", 0.0, 0.75, 0.1886], ["In", 0.25, 0.5, 0.1886], ["Ga", 0.5, 0.25, 0.1886], ["In", 0.75, 0.0, 0.1886], ["Ga", 0.5, 0.75, 0.1886], ["In", 0.75, 0.5, 0.1886], ["As", 0.1151, 0.125, 0.1415], ["As", 0.385, 0.375, 0.1415], ["As", 0.1151, 0.625, 0.1415], ["As", 0.385, 0.875, 0.1415], ["As", 0.6151, 0.125, 0.1415], ["As", 0.885, 0.375, 0.1415], ["As", 0.6151, 0.625, 0.1415], ["As", 0.885, 0.875, 0.1415], ["Ga", 0.0017, 0.9988, 0.0956], ["In", 0.2486, 0.2549, 0.0919], ["Ga", 0.0012, 0.5058, 0.0932], ["In", 0.2487, 0.7475, 0.0905], ["Ga", 0.4966, 0.0007, 0.0943], ["In", 0.7489, 0.252, 0.0967], ["Ga", 0.4944, 0.4997, 0.0942], ["In", 0.7473, 0.7509, 0.094], ["As", 0.1268, 0.3985, 0.0457], ["As", 0.3833, 0.1192, 0.0449], ["As", 0.1098, 0.8824, 0.0427], ["As", 0.3784, 0.6121, 0.0415], ["As", 0.6108, 0.3712, 0.0504], ["As", 0.8842, 0.1235, 0.0522], ["As", 0.6112, 0.8749, 0.0462], ["As", 0.8818, 0.6368, 0.043], ["Ga", 0.9822, 0.2775, 0.016], ["In", 0.2506, 0.996, 0.9935], ["Ga", 0.9679, 0.789, 0.9957], ["In", 0.2628, 0.4984, 0.9773], ["Ga", 0.5379, 0.2106, 0.0053], ["In", 0.7526, 0.0033, 0.0033], ["Ga", 0.4739, 0.7674, 0.0025], ["In", 0.7425, 0.4977, 0.0049], ["O", 0.6553, 0.5425, 0.9464], ["O", 0.1348, 0.724, 0.8152], ["Be", 0.6046, 0.4856, 0.6302], ["O", 0.4261, 0.5036, 0.9341], ["O", 0.335, 0.7468, 0.8563], ["O", 0.0543, 0.9718, 0.8157], ["Hf", 0.6631, 0.1119, 0.5577], ["O", 0.8537, 0.4635, 0.6974], ["Be", 0.1419, 0.7053, 0.5412], ["O", 0.4673, 0.2093, 0.7354], ["O", 0.6455, 0.9537, 0.5807], ["Hf", 0.7949, 0.9514, 0.6257], ["Be", 0.2749, 0.7642, 0.5903], ["O", 0.9934, 0.6378, 0.7399], ["O", 0.1533, 0.1362, 0.8687], ["Hf", 0.8887, 0.3427, 0.9309], ["Be", 0.2904, 0.1985, 0.563], ["O", 0.8538, 0.0315, 0.8057], ["O", 0.404, 0.4474, 0.705], ["O", 0.3122, 0.5506, 0.8141], ["O", 0.6221, 0.4118, 0.5854], ["O", 0.7664, 0.2389, 0.9204], ["Hf", 0.9307, 0.3901, 0.8314], ["O", 0.5301, 0.8552, 0.8274], ["Hf", 0.4145, 0.3401, 0.9148], ["Hf", 0.5433, 0.2517, 0.8129], ["Be", 0.9446, 0.3798, 0.5384], ["Be", 0.0768, 0.1879, 0.5353], ["Be", 0.6881, 0.6625, 0.7431], ["Be", 0.6235, 0.6446, 0.8181], ["O", 0.8161, 0.0893, 0.5842], ["Be", 0.8961, 0.2002, 0.5905], ["Be", 0.9365, 0.9326, 0.7974], ["O", 0.4049, 0.9601, 0.582], ["O", 0.7301, 0.6742, 0.7932], ["O", 0.6015, 0.7689, 0.7311], ["Hf", 0.9888, 0.6469, 0.8044], ["Be", 0.9261, 0.5214, 0.7326], ["Hf", 0.7592, 0.5915, 0.8984], ["O", 0.2624, 0.4636, 0.5704], ["Hf", 0.3127, 0.0115, 0.6372], ["Be", 0.7418, 0.369, 0.5616], ["Hf", 0.7888, 0.1707, 0.7657], ["O", 0.9197, 0.2345, 0.8048], ["O", 0.8848, 0.6938, 0.8607], ["O", 0.4663, 0.52, 0.6237], ["Be", 0.2212, 0.5464, 0.6063], ["O", 0.4739, 0.9491, 0.7444], ["O", 0.2651, 0.3482, 0.8753], ["O", 0.6481, 0.5325, 0.7299], ["O", 0.346, 0.1341, 0.519], ["O", 0.917, 0.4884, 0.7817], ["O", 0.8581, 0.3632, 0.9941], ["O", 0.4256, 0.1498, 0.9016], ["Hf", 0.437, 0.4078, 0.5658], ["Hf", 0.0507, 0.5841, 0.9131], ["O", 0.906, 0.8063, 0.7878], ["Be", 0.7448, 0.7395, 0.5654], ["O", 0.8183, 0.9095, 0.6919], ["Be", 0.3946, 0.2079, 0.6924], ["O", 0.5365, 0.285, 0.954], ["Be", 0.7074, 0.6997, 0.6625], ["O", 0.0277, 0.7704, 0.5521], ["O", 0.1565, 0.641, 0.4966], ["O", 0.5134, 0.634, 0.7932], ["O", 0.2521, 0.5102, 0.6534], ["O", 0.8069, 0.4367, 0.8693], ["O", 0.3576, 0.2205, 0.8093], ["O", 0.6646, 0.8179, 0.648], ["O", 0.4352, 0.1243, 0.6585], ["O", 0.7471, 0.8564, 0.8493], ["Be", 0.7997, 0.7646, 0.8185], ["O", 0.6184, 0.6519, 0.8672], ["O", 0.2153, 0.9064, 0.9158], ["Hf", 0.2112, 0.3912, 0.7019], ["Be", 0.7722, 0.5563, 0.5196], ["Hf", 0.2891, 0.3778, 0.8119], ["Be", 0.5611, 0.1214, 0.6438], ["O", 0.9946, 0.7459, 0.937], ["O", 0.0562, 0.3749, 0.6823], ["O", 0.4674, 0.909, 0.6615], ["O", 0.8938, 0.5319, 0.9346], ["O", 0.5134, 0.0795, 0.8131], ["Be", 0.9061, 0.8004, 0.5401], ["O", 0.0538, 0.4488, 0.5285], ["O", 0.9641, 0.25, 0.549], ["O", 0.2077, 0.6394, 0.936], ["O", 0.3861, 0.9193, 0.4889], ["O", 0.1006, 0.0594, 0.5172], ["Be", 0.1449, 0.9878, 0.712], ["O", 0.4639, 0.4088, 0.7915], ["O", 0.9968, 0.2848, 0.8801], ["Hf", 0.6691, 0.002, 0.8234], ["O", 0.6158, 0.3673, 0.6649], ["Hf", 0.617, 0.9298, 0.7026], ["O", 0.0981, 0.4379, 0.9364], ["Be", 0.7474, 0.5415, 0.6914], ["O", 0.4584, 0.5819, 0.5445], ["O", 0.2855, 0.3273, 0.9589], ["O", 0.8295, 0.4491, 0.5372], ["O", 0.1541, 0.0401, 0.6682], ["O", 0.2439, 0.809, 0.5385], ["O", 0.2735, 0.2455, 0.6928], ["O", 0.7837, 0.6804, 0.705], ["Hf", 0.8754, 0.8491, 0.9068], ["Hf", 0.5933, 0.8226, 0.8918], ["O", 0.9802, 0.1838, 0.6318], ["O", 0.3987, 0.7322, 0.6031], ["O", 0.012, 0.2361, 0.9591], ["O", 0.5985, 0.1962, 0.6062], ["O", 0.6125, 0.0847, 0.4946], ["O", 0.6916, 0.1667, 0.8379], ["O", 0.6293, 0.1035, 0.9746], ["Hf", 0.927, 0.7873, 0.7121], ["O", 0.1782, 0.6648, 0.5913], ["Hf", 0.5591, 0.3934, 0.724], ["Hf", 0.313, 0.7751, 0.9212], ["Hf", 0.6167, 0.1668, 0.9103], ["O", 0.2353, 0.0915, 0.5887], ["O", 0.6643, 0.2935, 0.7671], ["Hf", 0.1528, 0.2639, 0.9211], ["O", 0.6174, 0.7189, 0.5684], ["O", 0.8925, 0.8882, 0.5002], ["O", 0.3106, 0.9622, 0.8255], ["Hf", 0.3851, 0.0839, 0.7698], ["Be", 0.3952, 0.868, 0.8486], ["O", 0.4298, 0.9028, 0.8965], ["O", 0.0714, 0.8886, 0.7326], ["Hf", 0.9881, 0.1094, 0.8492], ["O", 0.8105, 0.6861, 0.526], ["O", 0.638, 0.9953, 0.8929], ["O", 0.2243, 0.1154, 0.945], ["O", 0.307, 0.7637, 0.7722], ["Be", 0.1683, 0.3984, 0.5468], ["O", 0.8568, 0.2069, 0.712], ["O", 0.3799, 0.2696, 0.5857], ["Hf", 0.2947, 0.0458, 0.8895], ["O", 0.7148, 0.2622, 0.5318], ["O", 0.8339, 0.8189, 0.5858], ["O", 0.1863, 0.2697, 0.5363], ["O", 0.6865, 0.5791, 0.647], ["Hf", 0.1818, 0.883, 0.7862], ["O", 0.685, 0.0294, 0.7564], ["Be", 0.5761, 0.6277, 0.5365], ["O", 0.6625, 0.0495, 0.6606], ["Be", 0.4351, 0.5368, 0.7991], ["Be", 0.3805, 0.5028, 0.6613], ["O", 0.3484, 0.8448, 0.9821], ["O", 0.2394, 0.0117, 0.7464], ["O", 0.9222, 0.0056, 0.891], ["O", 0.1805, 0.3864, 0.7659], ["Be", 0.446, 0.6205, 0.5908], ["O", 0.547, 0.3152, 0.8713], ["O", 0.9776, 0.9609, 0.6259], ["O", 0.4334, 0.3815, 0.5006], ["Hf", 0.5259, 0.8483, 0.6057], ["Hf", 0.0584, 0.8129, 0.6127], ["Be", 0.6605, 0.3099, 0.621], ["O", 0.7345, 0.7617, 0.9244], ["O", 0.8687, 0.8982, 0.971], ["Hf", 0.9073, 0.3132, 0.6676], ["Be", 0.0441, 0.0715, 0.6406], ["O", 0.2208, 0.8633, 0.6206], ["O", 0.9919, 0.7316, 0.6596], ["O", 0.8037, 0.3108, 0.6116], ["Hf", 0.4726, 0.7917, 0.7709], ["O", 0.04, 0.524, 0.8516], ["Hf", 0.2814, 0.9863, 0.5367], ["Be", 0.5275, 0.584, 0.9388], ["O", 0.6439, 0.5611, 0.5015], ["O", 0.5004, 0.7193, 0.9418], ["Be", 0.2726, 0.6801, 0.8177]]}, "structure_after_r2scan": {"lattice_angstrom": [[11.782, 0.0, 0.0], [0.0, 11.782, 0.0], [0.0, 0.0, 31.228]], "sites_fractional": [["Ga", 0.9925, 0.9837, 0.4781], ["In", 0.291, 0.2658, 0.476], ["Ga", 0.0546, 0.5282, 0.4769], ["In", 0.2732, 0.7587, 0.4745], ["Ga", 0.4879, 0.0046, 0.465], ["In", 0.713, 0.218, 0.4689], ["Ga", 0.5132, 0.4854, 0.47], ["In", 0.7777, 0.7715, 0.4638], ["As", 0.1307, 0.3745, 0.4292], ["As", 0.3867, 0.1352, 0.4182], ["As", 0.1192, 0.8727, 0.4276], ["As", 0.3978, 0.6249, 0.4275], ["As", 0.6197, 0.3681, 0.42], ["As", 0.8883, 0.1249, 0.4302], ["As", 0.6141, 0.8725, 0.4239], ["As", 0.9033, 0.6205, 0.4266], ["Ga", 0.003, 0.2529, 0.3804], ["In", 0.2466, 0.9997, 0.3784], ["Ga", 0.0063, 0.7528, 0.3781], ["In", 0.2547, 0.5035, 0.3793], ["Ga", 0.5017, 0.252, 0.3733], ["In", 0.7539, 0.0033, 0.3788], ["Ga", 0.5024, 0.7482, 0.3769], ["In", 0.7581, 0.5046, 0.3784], ["As", 0.1151, 0.125, 0.3301], ["As", 0.385, 0.375, 0.3301], ["As", 0.1151, 0.625, 0.3301], ["As", 0.385, 0.875, 0.3301], ["As", 0.6151, 0.125, 0.3301], ["As", 0.885, 0.375, 0.3301], ["As", 0.6151, 0.625, 0.3301], ["As", 0.885, 0.875, 0.3301], ["Ga", 0.0, 0.0, 0.283], ["In", 0.25, 0.25, 0.283], ["Ga", 0.0, 0.5, 0.283], ["In", 0.25, 0.75, 0.283], ["Ga", 0.5, 0.0, 0.283], ["In", 0.75, 0.25, 0.283], ["Ga", 0.5, 0.5, 0.283], ["In", 0.75, 0.75, 0.283], ["As", 0.1151, 0.375, 0.2358], ["As", 0.385, 0.125, 0.2358], ["As", 0.1151, 0.875, 0.2358], ["As", 0.385, 0.625, 0.2358], ["As", 0.6151, 0.375, 0.2358], ["As", 0.885, 0.125, 0.2358], ["As", 0.6151, 0.875, 0.2358], ["As", 0.885, 0.625, 0.2358], ["Ga", 0.0, 0.25, 0.1886], ["In", 0.25, 0.0, 0.1886], ["Ga", 0.0, 0.75, 0.1886], ["In", 0.25, 0.5, 0.1886], ["Ga", 0.5, 0.25, 0.1886], ["In", 0.75, 0.0, 0.1886], ["Ga", 0.5, 0.75, 0.1886], ["In", 0.75, 0.5, 0.1886], ["As", 0.1151, 0.125, 0.1415], ["As", 0.385, 0.375, 0.1415], ["As", 0.1151, 0.625, 0.1415], ["As", 0.385, 0.875, 0.1415], ["As", 0.6151, 0.125, 0.1415], ["As", 0.885, 0.375, 0.1415], ["As", 0.6151, 0.625, 0.1415], ["As", 0.885, 0.875, 0.1415], ["Ga", 0.999, 0.9998, 0.0957], ["In", 0.2474, 0.2554, 0.0919], ["Ga", 0.9992, 0.5058, 0.0935], ["In", 0.2458, 0.7499, 0.0907], ["Ga", 0.4941, 0.0017, 0.0942], ["In", 0.7454, 0.2555, 0.0965], ["Ga", 0.4946, 0.4999, 0.0948], ["In", 0.746, 0.7524, 0.0938], ["As", 0.1206, 0.3958, 0.0451], ["As", 0.3756, 0.1155, 0.0451], ["As", 0.1016, 0.8804, 0.043], ["As", 0.376, 0.6119, 0.0432], ["As", 0.6057, 0.3718, 0.0494], ["As", 0.8784, 0.1223, 0.0527], ["As", 0.6058, 0.8742, 0.046], ["As", 0.8803, 0.6364, 0.0432], ["Ga", 0.9735, 0.2747, 0.0155], ["In", 0.2384, 0.993, 0.9929], ["Ga", 0.9585, 0.7899, 0.9951], ["In", 0.2557, 0.5004, 0.9812], ["Ga", 0.5283, 0.2105, 0.0064], ["In", 0.7443, 0.006, 0.0036], ["Ga", 0.4658, 0.7677, 0.0031], ["In", 0.7383, 0.5016, 0.0047], ["O", 0.6396, 0.544, 0.9482], ["O", 0.1137, 0.7246, 0.8161], ["Be", 0.5843, 0.487, 0.6311], ["O", 0.4115, 0.5032, 0.9359], ["O", 0.3111, 0.7457, 0.8587], ["O", 0.033, 0.9726, 0.8156], ["Hf", 0.6453, 0.1138, 0.5585], ["O", 0.8342, 0.4647, 0.698], ["Be", 0.1253, 0.707, 0.5415], ["O", 0.4436, 0.2121, 0.734], ["O", 0.625, 0.9572, 0.582], ["Hf", 0.7759, 0.9526, 0.6264], ["Be", 0.2563, 0.7657, 0.5909], ["O", 0.973, 0.6381, 0.7407], ["O", 0.1343, 0.1309, 0.8705], ["Hf", 0.8769, 0.3447, 0.9317], ["Be", 0.2717, 0.1987, 0.5623], ["O", 0.8305, 0.0314, 0.807], ["O", 0.3843, 0.4506, 0.7056], ["O", 0.2902, 0.5513, 0.8148], ["O", 0.604, 0.4132, 0.5863], ["O", 0.7506, 0.2433, 0.9213], ["Hf", 0.9132, 0.3891, 0.8318], ["O", 0.5075, 0.8543, 0.8286], ["Hf", 0.3958, 0.3407, 0.9156], ["Hf", 0.521, 0.253, 0.8152], ["Be", 0.9272, 0.3806, 0.5388], ["Be", 0.0602, 0.1882, 0.5354], ["Be", 0.6683, 0.6622, 0.7442], ["Be", 0.6035, 0.6424, 0.8191], ["O", 0.7979, 0.091, 0.5847], ["Be", 0.8789, 0.2003, 0.5911], ["Be", 0.914, 0.9327, 0.7991], ["O", 0.3852, 0.9604, 0.5826], ["O", 0.7099, 0.6734, 0.7941], ["O", 0.5818, 0.7683, 0.732], ["Hf", 0.9686, 0.647, 0.8053], ["Be", 0.9047, 0.5229, 0.7337], ["Hf", 0.7406, 0.5915, 0.899], ["O", 0.2439, 0.4638, 0.5708], ["Hf", 0.2928, 0.0132, 0.6375], ["Be", 0.7248, 0.3701, 0.5627], ["Hf", 0.7671, 0.1713, 0.7662], ["O", 0.8976, 0.2339, 0.8051], ["O", 0.8652, 0.6942, 0.8615], ["O", 0.4462, 0.5206, 0.6242], ["Be", 0.2018, 0.5472, 0.6063], ["O", 0.4541, 0.9481, 0.7449], ["O", 0.2463, 0.3468, 0.8753], ["O", 0.6287, 0.5317, 0.7308], ["O", 0.3276, 0.1338, 0.5184], ["O", 0.896, 0.4879, 0.7824], ["O", 0.8505, 0.3634, 0.995], ["O", 0.4102, 0.1494, 0.8996], ["Hf", 0.4202, 0.4092, 0.5661], ["Hf", 0.0332, 0.5804, 0.9141], ["O", 0.8851, 0.8068, 0.7891], ["Be", 0.7256, 0.7443, 0.5643], ["O", 0.8002, 0.91, 0.6923], ["Be", 0.3728, 0.2104, 0.691], ["O", 0.5156, 0.2818, 0.9548], ["Be", 0.6875, 0.7007, 0.6638], ["O", 0.0102, 0.7717, 0.5522], ["O", 0.1433, 0.6417, 0.4972], ["O", 0.4929, 0.6335, 0.7944], ["O", 0.2322, 0.5136, 0.6536], ["O", 0.7922, 0.4383, 0.8702], ["O", 0.3377, 0.2209, 0.809], ["O", 0.6459, 0.8184, 0.6485], ["O", 0.4161, 0.1256, 0.6581], ["O", 0.7249, 0.8551, 0.8497], ["Be", 0.7792, 0.764, 0.8194], ["O", 0.5997, 0.6502, 0.8681], ["O", 0.2003, 0.9056, 0.9215], ["Hf", 0.1907, 0.3934, 0.7014], ["Be", 0.7548, 0.5577, 0.5206], ["Hf", 0.2684, 0.3784, 0.8121], ["Be", 0.5427, 0.1232, 0.6445], ["O", 0.9803, 0.7443, 0.9367], ["O", 0.0368, 0.3753, 0.6812], ["O", 0.447, 0.9095, 0.6621], ["O", 0.8733, 0.535, 0.9367], ["O", 0.495, 0.0804, 0.8116], ["Be", 0.8892, 0.8025, 0.5399], ["O", 0.0366, 0.4482, 0.5281], ["O", 0.9466, 0.2502, 0.5494], ["O", 0.1907, 0.6326, 0.9382], ["O", 0.372, 0.9193, 0.489], ["O", 0.0854, 0.0595, 0.5172], ["Be", 0.1265, 0.9865, 0.7128], ["O", 0.442, 0.4095, 0.7922], ["O", 0.9788, 0.2805, 0.8795], ["Hf", 0.6489, 0.0025, 0.8248], ["O", 0.5958, 0.3678, 0.6658], ["Hf", 0.597, 0.9302, 0.7037], ["O", 0.0645, 0.429, 0.9347], ["Be", 0.7268, 0.5416, 0.6924], ["O", 0.4401, 0.5839, 0.5448], ["O", 0.2638, 0.3316, 0.9588], ["O", 0.8124, 0.4503, 0.538], ["O", 0.1339, 0.04, 0.6691], ["O", 0.2284, 0.8094, 0.5389], ["O", 0.2523, 0.2489, 0.69], ["O", 0.7638, 0.6808, 0.7062], ["Hf", 0.8584, 0.8469, 0.9075], ["Hf", 0.5746, 0.8229, 0.8927], ["O", 0.9599, 0.1834, 0.6328], ["O", 0.3796, 0.7327, 0.6038], ["O", 0.9956, 0.2285, 0.9589], ["O", 0.5811, 0.1979, 0.6072], ["O", 0.6008, 0.0833, 0.4947], ["O", 0.6674, 0.1669, 0.841], ["O", 0.6191, 0.1047, 0.9753], ["Hf", 0.9084, 0.788, 0.7127], ["O", 0.1595, 0.6658, 0.5915], ["Hf", 0.5381, 0.3931, 0.7249], ["Hf", 0.2965, 0.7717, 0.9238], ["Hf", 0.6022, 0.1685, 0.9113], ["O", 0.2169, 0.0929, 0.5886], ["O", 0.6403, 0.2909, 0.7684], ["Hf", 0.1349, 0.2612, 0.9213], ["O", 0.5985, 0.7233, 0.5674], ["O", 0.8793, 0.8872, 0.4989], ["O", 0.289, 0.9598, 0.8275], ["Hf", 0.3671, 0.0861, 0.7689], ["Be", 0.3737, 0.8654, 0.8501], ["O", 0.4096, 0.9007, 0.8978], ["O", 0.0537, 0.887, 0.7329], ["Hf", 0.9681, 0.1088, 0.8501], ["O", 0.7934, 0.688, 0.5258], ["O", 0.6184, 0.9948, 0.8941], ["O", 0.2149, 0.1176, 0.9462], ["O", 0.2871, 0.7631, 0.7738], ["Be", 0.1506, 0.3978, 0.547], ["O", 0.8348, 0.2092, 0.7128], ["O", 0.3641, 0.269, 0.5836], ["Hf", 0.2792, 0.0434, 0.8909], ["O", 0.6967, 0.264, 0.5322], ["O", 0.8144, 0.8235, 0.5845], ["O", 0.1688, 0.2698, 0.5364], ["O", 0.6658, 0.5803, 0.6482], ["Hf", 0.1622, 0.8836, 0.7873], ["O", 0.6656, 0.0287, 0.7571], ["Be", 0.557, 0.6305, 0.5364], ["O", 0.6425, 0.0496, 0.6616], ["Be", 0.4134, 0.5373, 0.8004], ["Be", 0.3603, 0.5054, 0.6619], ["O", 0.3384, 0.8425, 0.9841], ["O", 0.2212, 0.0109, 0.7469], ["O", 0.9019, 0.0037, 0.8909], ["O", 0.1604, 0.3847, 0.7658], ["Be", 0.426, 0.6211, 0.5912], ["O", 0.5274, 0.3222, 0.8726], ["O", 0.9589, 0.9611, 0.6261], ["O", 0.4201, 0.3829, 0.5006], ["Hf", 0.5064, 0.8497, 0.6064], ["Hf", 0.0397, 0.813, 0.6131], ["Be", 0.6414, 0.3114, 0.6218], ["O", 0.7171, 0.7626, 0.9253], ["O", 0.8575, 0.8977, 0.9714], ["Hf", 0.8867, 0.3145, 0.6679], ["Be", 0.0241, 0.071, 0.6416], ["O", 0.2014, 0.8646, 0.6207], ["O", 0.9705, 0.7328, 0.6597], ["O", 0.7847, 0.3132, 0.6119], ["Hf", 0.4526, 0.7914, 0.7718], ["O", 0.0212, 0.524, 0.8521], ["Hf", 0.2639, 0.9868, 0.5366], ["Be", 0.5127, 0.5835, 0.9406], ["O", 0.6272, 0.5621, 0.5025], ["O", 0.484, 0.7181, 0.9424], ["Be", 0.2512, 0.6809, 0.8189]]}, "definitions": "The barrier for holes is the channel's valence edge less the insulator's, and that for electrons is the insulator's conduction edge less the channel's. By our own rule, the glass's valence edge passes over one filled level for every 20 anions, which in oxides usually puts it 0.2 to 0.7 eV under the highest, and with nitrogen can put it further. Its conduction edge passes over up to as many empty levels that are spread over fewer than ten atoms.", "run_times": ["r²SCAN and HSE06 on the channel's crystal in our DFT code (8 atoms): 279 s on 16 vCPUs (AMD EPYC).", "melt, quench and vibrations of the glass with PET-MAD, 6 runs (115 atoms): 3,082 to 3,896 s each on 4 vCPUs (AMD EPYC).", "r²SCAN relaxation of the glass in our DFT code, 6 runs (115 atoms): 161 to 520 s each on 16 vCPUs (AMD EPYC, Intel Xeon).", "levels of the glass in our DFT code, once with HSE06 and twice with dielectric-dependent PBE0, 6 runs (115 atoms): 367 to 739 s each on 16 vCPUs (AMD EPYC, Intel Xeon).", "melt and quench of the insulator on the channel with PET-MAD, 10 runs (260 atoms): 1,056 to 2,362 s each on 16 vCPUs (AMD EPYC).", "r²SCAN relaxation of the stack in our DFT code, 10 runs (260 atoms): 331 to 962 s each on 16 vCPUs (AMD EPYC, Intel Xeon)."]}